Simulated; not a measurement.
{"formula": "K2GeBr4", "space_group": "Fdd2", "property": "electric field gradients and quadrupole couplings", "method": {"name": "r²SCAN+rVV10", "program": "dft", "known_error": "In our tests on 74 crystals, 83 quadrupole couplings of various elements lay typically 10% from the measured ones, and within 25% four times in five, though small ones can be far off."}, "notes": ["The gradients are for atoms at rest. Vzz is the tensor's principal value of largest size. A coupling is the size of eQVzz/h, for the isotope's tabulated quadrupole moment Q (Stone, IAEA, INDC(NDS)-0833, 2021). A site's number counts its element's sites in the structure's order.", "The remaining notes are on the crystal's structure and ground state.", "The gap of a halide in r²SCAN+rVV10 is typically 25 to 35% too narrow, by our tests."], "caution": "The crystal's structure or ground state is in some doubt; see the notes after the results.", "values": {"sites": {"K": {"Vzz_1e21_V_per_m2": 1.12, "asymmetry": 0.73, "isotope": "39K", "quadrupole_coupling_size_MHz": 1.63, "highest_NQR_line_MHz": 0.887}, "Ge": {"Vzz_1e21_V_per_m2": 8.17, "asymmetry": 0.64, "isotope": "73Ge", "quadrupole_coupling_size_MHz": 38.7, "highest_NQR_line_MHz": 6.24}, "Br1": {"Vzz_1e21_V_per_m2": 13.9, "asymmetry": 0.24, "Vzz_axis": "towards a neighbouring Ge", "isotope": "79Br", "quadrupole_coupling_size_MHz": 103, "highest_NQR_line_MHz": 52.2}, "Br2": {"Vzz_1e21_V_per_m2": 30.3, "asymmetry": 0.14, "Vzz_axis": "towards a neighbouring Ge", "isotope": "79Br", "quadrupole_coupling_size_MHz": 226, "highest_NQR_line_MHz": 113}}}, "structure": {"cell": {"a": 14.421, "b": 12.462, "c": 10.461}, "sites": [["K", "16b", 0.0373, 0.193, 0], ["Ge", "8a", 0, 0, 0.3018], ["Br", "16b", 0.1053, 0.2004, 0.2942], ["Br", "16b", 0.1186, 0.4294, 0.9552]], "relaxed_in": "r²SCAN+rVV10", "starting_structure": "a calculated one from the Alexandria database"}, "ground_state": {"method": "r²SCAN+rVV10", "program": "dft", "energy_above_hull_meV_per_atom": 41, "magnetic_order": "none"}, "notes_on_the_results": {"notes": ["By Löwdin's projections, Br1's p orbital along the axis of Vzz holds 1.77 electrons, and the two across it 1.92 each on average; Br2's p orbital along the axis of Vzz holds 1.60 electrons, and the two across it 1.93 each on average. These counts move charge from anions to cations, so they compare only between sites with like neighbours, and to about 0.03 electron. In our tests such counts followed large changes of a gradient, but not always those of about 10%.", "The remaining notes are on the crystal's structure and ground state.", "The crystal's relaxation moved far from the starting structure."]}, "run_times": {"this_property": ["r²SCAN+rVV10 single point with electric field gradients (14 atoms, 105 k-points): 17 s on 16 vCPUs (Intel Xeon).", "r²SCAN+rVV10 single point (14 atoms, 105 k-points): 19 s on 16 vCPUs (Intel Xeon).", "Together these used 9.6 vCPU-minutes."]}}